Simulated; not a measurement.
{"series": "GaN with n Ca on cation sites and n Si on cation sites, in a cell of 48 formula units, as a film at +2% strain", "what_changes": "the number n", "about": "These values are gathered from the members' own records, and the series may have further members that aren't given here. A pair of members is compared in the methods that have both. The methods disagree on it if two put it in opposite orders, each by more than any stated margin, and it's otherwise too close to tell if one is within that margin. Signs are counted likewise. A percentage is null where the mean size is within the margin. Agreement between methods doesn't show that they're right.", "quantities": [{"quantity": "the wurtzite phase's gap, in eV", "methods_and_checks": ["DFT, from structures that the learned potential PET-MAD proposed. Each semilocal functional has its own relaxations, and any other method is a single point on those of r²SCAN+rVV10. A film is a bulk cell, strained from its own composition's stress-free wurtzite phase. The gap counts a defect's level. The nearest checks against measurements follow. The HSE06 gap, against AlScN, AlBN, AlYN and ZnMgO films: 12% off on 13 values (mark 10%); the changes are 39% off; 7 of 8 go the right way. This missed our marks."], "members": [{"member": "n = 0 (Ga48N48)", "r²SCAN+rVV10": 2.12, "r²SCAN": 2.11, "PBEsol": 1.66, "LDA": 1.9, "HSE06": 3.0, "G₀W₀@r²SCAN": 3.29}, {"member": "n = 4 (Ga40Ca4Si4N48)", "r²SCAN+rVV10": 1.88, "r²SCAN": 1.87, "PBEsol": 1.43, "LDA": 1.65, "HSE06": 2.79}, {"member": "n = 8 (Ga32Ca8Si8N48)", "r²SCAN+rVV10": 1.66, "r²SCAN": 1.65, "PBEsol": 1.25, "LDA": 1.45, "HSE06": 2.51}], "agreement": {"margin": 0.03, "all methods": {"on_each_member's_sign": {"agree": 3, "disagree": 0}, "on_each_pair's_order": {"agree": 3, "disagree": 0}}, "r²SCAN against r²SCAN+rVV10": {"on_each_member's_sign": {"agree": 3, "disagree": 0}, "on_each_pair's_order": {"agree": 3, "disagree": 0}, "mean_difference": -0.01, "mean_absolute_difference_as_percent_of_the_mean_size": 0.5, "mean_absolute_difference_in_changes_between_members_as_percent_of_their_mean_size": 0.0}, "PBEsol against r²SCAN+rVV10": {"on_each_member's_sign": {"agree": 3, "disagree": 0}, "on_each_pair's_order": {"agree": 3, "disagree": 0}, "mean_difference": -0.44, "mean_absolute_difference_as_percent_of_the_mean_size": 23.3, "mean_absolute_difference_in_changes_between_members_as_percent_of_their_mean_size": 10.9}, "LDA against r²SCAN+rVV10": {"on_each_member's_sign": {"agree": 3, "disagree": 0}, "on_each_pair's_order": {"agree": 3, "disagree": 0}, "mean_difference": -0.22, "mean_absolute_difference_as_percent_of_the_mean_size": 11.7, "mean_absolute_difference_in_changes_between_members_as_percent_of_their_mean_size": 4.3}, "HSE06 against r²SCAN+rVV10": {"on_each_member's_sign": {"agree": 3, "disagree": 0}, "on_each_pair's_order": {"agree": 3, "disagree": 0}, "mean_difference": 0.88, "mean_absolute_difference_as_percent_of_the_mean_size": 46.6, "mean_absolute_difference_in_changes_between_members_as_percent_of_their_mean_size": 13.0}}}, {"quantity": "the barrier to uniform reversal by the layered hexagonal structure, in meV per formula unit", "methods_and_checks": ["DFT, from structures that the learned potential PET-MAD proposed. Each semilocal functional has its own relaxations, and any other method is a single point on those of r²SCAN+rVV10. A film is a bulk cell, strained from its own composition's stress-free wurtzite phase. A barrier is its top over the starting state, so it leaves out the larger climb from any lower structure on the way. Barriers have no measured values. The nearest checks against measurements follow, for r²SCAN+rVV10. The steepest slope of a uniform reversal's energy against its polarisation, in stress-free cells, against alloy films' coercive fields: 4.0 times as large on 9 values (mark 50%). This missed our marks. In clamped AlScN it's 6 times. Films switch by nuclei and moving walls. That slope's relative changes, against those of coercive fields: the changes are 39% off; 12 of 14 go the right way. This met our marks."], "members": [{"member": "n = 0 (Ga48N48)", "r²SCAN+rVV10": 486.6, "r²SCAN": 486.4, "PBEsol": 464.2, "LDA": 485.2, "HSE06": 491.6, "RPA@r²SCAN": 494.3}, {"member": "n = 4 (Ga40Ca4Si4N48)", "r²SCAN+rVV10": 447.2, "r²SCAN": 449.2, "PBEsol": 417.8, "LDA": 432.1, "HSE06": 458.6}, {"member": "n = 8 (Ga32Ca8Si8N48)", "r²SCAN+rVV10": 430.1, "r²SCAN": 432.4, "PBEsol": 396.7, "LDA": 407.3, "HSE06": 441.3}], "agreement": {"margin": 2.0, "all methods": {"on_each_member's_sign": {"agree": 3, "disagree": 0}, "on_each_pair's_order": {"agree": 3, "disagree": 0}}, "r²SCAN against r²SCAN+rVV10": {"on_each_member's_sign": {"agree": 3, "disagree": 0}, "on_each_pair's_order": {"agree": 3, "disagree": 0}, "mean_difference": 1.37, "mean_absolute_difference_as_percent_of_the_mean_size": 0.3, "mean_absolute_difference_in_changes_between_members_as_percent_of_their_mean_size": 4.4}, "PBEsol against r²SCAN+rVV10": {"on_each_member's_sign": {"agree": 3, "disagree": 0}, "on_each_pair's_order": {"agree": 3, "disagree": 0}, "mean_difference": -28.4, "mean_absolute_difference_as_percent_of_the_mean_size": 6.2, "mean_absolute_difference_in_changes_between_members_as_percent_of_their_mean_size": 19.5}, "LDA against r²SCAN+rVV10": {"on_each_member's_sign": {"agree": 3, "disagree": 0}, "on_each_pair's_order": {"agree": 3, "disagree": 0}, "mean_difference": -13.1, "mean_absolute_difference_as_percent_of_the_mean_size": 2.9, "mean_absolute_difference_in_changes_between_members_as_percent_of_their_mean_size": 37.9}, "HSE06 against r²SCAN+rVV10": {"on_each_member's_sign": {"agree": 3, "disagree": 0}, "on_each_pair's_order": {"agree": 3, "disagree": 0}, "mean_difference": 9.2, "mean_absolute_difference_as_percent_of_the_mean_size": 2.0, "mean_absolute_difference_in_changes_between_members_as_percent_of_their_mean_size": 11.3}}}, {"quantity": "the barrier on the lowest free path found, in meV per formula unit", "methods_and_checks": ["DFT, from structures that the learned potential PET-MAD proposed. Each semilocal functional has its own relaxations, and any other method is a single point on those of r²SCAN+rVV10. A film is a bulk cell, strained from its own composition's stress-free wurtzite phase. A barrier is its top over the starting state, so it leaves out the larger climb from any lower structure on the way. On a free path the rows of atoms needn't reverse in step, so its barrier depends on the cell's size. The main method is r²SCAN+rVV10. The other methods have only the saddle that is highest in the main one. Barriers have no measured values. The nearest checks against measurements follow, for r²SCAN+rVV10. The steepest slope of a uniform reversal's energy against its polarisation, in stress-free cells, against alloy films' coercive fields: 4.0 times as large on 9 values (mark 50%). This missed our marks. In clamped AlScN it's 6 times. Films switch by nuclei and moving walls. That slope's relative changes, against those of coercive fields: the changes are 39% off; 12 of 14 go the right way. This met our marks."], "members": [{"member": "n = 0 (Ga48N48)", "r²SCAN+rVV10": 114.9, "r²SCAN": 109.5, "PBEsol": 107.8, "LDA": 115.0, "HSE06": 108.0}, {"member": "n = 4 (Ga40Ca4Si4N48)", "r²SCAN+rVV10": 88.4, "r²SCAN": 84.2, "PBEsol": 81.6, "LDA": 86.6, "HSE06": 82.7}, {"member": "n = 8 (Ga32Ca8Si8N48)", "r²SCAN+rVV10": 78.8, "r²SCAN": 75.7, "PBEsol": 72.7, "LDA": 76.4, "HSE06": 75.7}], "agreement": {"margin": 2.0, "all methods": {"on_each_member's_sign": {"agree": 3, "disagree": 0}, "on_each_pair's_order": {"agree": 3, "disagree": 0}}, "r²SCAN against r²SCAN+rVV10": {"on_each_member's_sign": {"agree": 3, "disagree": 0}, "on_each_pair's_order": {"agree": 3, "disagree": 0}, "mean_difference": -4.23, "mean_absolute_difference_as_percent_of_the_mean_size": 4.5, "mean_absolute_difference_in_changes_between_members_as_percent_of_their_mean_size": 6.4}, "PBEsol against r²SCAN+rVV10": {"on_each_member's_sign": {"agree": 3, "disagree": 0}, "on_each_pair's_order": {"agree": 3, "disagree": 0}, "mean_difference": -6.67, "mean_absolute_difference_as_percent_of_the_mean_size": 7.1, "mean_absolute_difference_in_changes_between_members_as_percent_of_their_mean_size": 2.8}, "LDA against r²SCAN+rVV10": {"on_each_member's_sign": {"agree": 3, "disagree": 0}, "on_each_pair's_order": {"agree": 3, "disagree": 0}, "mean_difference": -1.37, "mean_absolute_difference_as_percent_of_the_mean_size": 1.5, "mean_absolute_difference_in_changes_between_members_as_percent_of_their_mean_size": 6.9}, "HSE06 against r²SCAN+rVV10": {"on_each_member's_sign": {"agree": 3, "disagree": 0}, "on_each_pair's_order": {"agree": 3, "disagree": 0}, "mean_difference": -5.23, "mean_absolute_difference_as_percent_of_the_mean_size": 5.6, "mean_absolute_difference_in_changes_between_members_as_percent_of_their_mean_size": 10.5}}}, {"quantity": "the polarisation that reverses by the layered hexagonal structure, in μC/cm²", "methods_and_checks": ["DFT, from structures that the learned potential PET-MAD proposed. Each semilocal functional has its own relaxations, and any other method is a single point on those of r²SCAN+rVV10. A film is a bulk cell, strained from its own composition's stress-free wurtzite phase. The nearest checks against measurements follow, for r²SCAN+rVV10. The polarisation, against the remanent one of AlScN, AlBN, AlYN, AlGdN, GaScN and ZnMgO films: 7% off on 15 values (mark 10%); the changes are 37% off; 6 of 6 go the right way. This met our marks."], "members": [{"member": "n = 0 (Ga48N48)", "r²SCAN+rVV10": 126.8, "r²SCAN": 126.2, "PBEsol": 126.3, "LDA": 128.9}, {"member": "n = 4 (Ga40Ca4Si4N48)", "r²SCAN+rVV10": 125.0, "r²SCAN": 124.6, "PBEsol": 124.6, "LDA": 126.9}, {"member": "n = 8 (Ga32Ca8Si8N48)", "r²SCAN+rVV10": 119.8, "r²SCAN": 119.4, "PBEsol": 119.4, "LDA": 121.5}], "agreement": {"margin": 0.3, "all methods": {"on_each_member's_sign": {"agree": 3, "disagree": 0}, "on_each_pair's_order": {"agree": 3, "disagree": 0}}, "r²SCAN against r²SCAN+rVV10": {"on_each_member's_sign": {"agree": 3, "disagree": 0}, "on_each_pair's_order": {"agree": 3, "disagree": 0}, "mean_difference": -0.467, "mean_absolute_difference_as_percent_of_the_mean_size": 0.4, "mean_absolute_difference_in_changes_between_members_as_percent_of_their_mean_size": 2.9}, "PBEsol against r²SCAN+rVV10": {"on_each_member's_sign": {"agree": 3, "disagree": 0}, "on_each_pair's_order": {"agree": 3, "disagree": 0}, "mean_difference": -0.433, "mean_absolute_difference_as_percent_of_the_mean_size": 0.3, "mean_absolute_difference_in_changes_between_members_as_percent_of_their_mean_size": 1.4}, "LDA against r²SCAN+rVV10": {"on_each_member's_sign": {"agree": 3, "disagree": 0}, "on_each_pair's_order": {"agree": 3, "disagree": 0}, "mean_difference": 1.9, "mean_absolute_difference_as_percent_of_the_mean_size": 1.5, "mean_absolute_difference_in_changes_between_members_as_percent_of_their_mean_size": 5.7}}}]}